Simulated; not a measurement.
{"formula": "C2H8Cl3CuN", "space_group": "P-1", "property": "band gap", "method": {"name": "HSE06, without phonons or spin–orbit coupling", "program": "dft", "known_error": "In our tests on 44 magnetic insulators of 3d metals, HSE06 missed the measured gap, mostly an edge of absorption, by 0.7 eV on average, and was usually too wide."}, "notes": ["The least direct gap is taken within one spin.", "Excitations within a partly filled d shell can absorb light far below this gap.", "Coordinates of k are in the reciprocal axes of the conventional cell.", "The remaining notes are on the crystal's structure and ground state.", "r²SCAN binds monovalent Cu in halides too weakly against divalent Cu and the metal, by 0.3 to 0.5 eV for each Cu atom in our tests against measurement. So it makes the real CuCl, CuBr and CuI unstable, and halides with less Cu too stable.", "r²SCAN+rVV10 can choose the wrong magnetic order, or give one to a crystal that really has none."], "caution": "The crystal's structure or ground state is in some doubt; see the notes after the results.", "values": {"band_gap_eV": 2.78, "gap_type": "between opposite spins", "valence_top_at": "zone-boundary point k = (0.5, 0.5, 0)", "conduction_bottom_at": "zone-boundary point k = (0, 0.5, 0.5)", "least_direct_gap_eV": 2.86, "least_direct_gap_at": "zone-boundary point k = (0, 0.5, 0)", "sizes_of_the_largest_moments_within_atomic_spheres_μB": {"Cu": 0.66, "Cl": 0.14}}, "structure": {"cell": {"a": 8.259, "b": 9.473, "c": 10.366, "alpha": 74.65, "beta": 69.29, "gamma": 65.58}, "sites": [["N", "2i", 0.1244, 0.4925, 0.2339], ["N", "2i", 0.2028, 0.9712, 0.6734], ["H", "2i", 0.0109, 0.6669, 0.7142], ["H", "2i", 0.0174, 0.9157, 0.6177], ["H", "2i", 0.0156, 0.587, 0.207], ["H", "2i", 0.0525, 0.883, 0.3661], ["H", "2i", 0.0662, 0.0237, 0.2137], ["H", "2i", 0.1067, 0.4889, 0.338], ["H", "2i", 0.118, 0.3556, 0.1076], ["H", "2i", 0.1964, 0.0542, 0.7241], ["H", "2i", 0.226, 0.8006, 0.8489], ["H", "2i", 0.2362, 0.2479, 0.2385], ["H", "2i", 0.2786, 0.9899, 0.5717], ["H", "2i", 0.289, 0.6326, 0.1664], ["H", "2i", 0.3021, 0.7259, 0.6878], ["H", "2i", 0.3184, 0.5178, 0.0421], ["H", "2i", 0.4124, 0.4275, 0.1872], ["H", "2i", 0.44, 0.8059, 0.7252], ["Cu", "2i", 0.3525, 0.1437, 0.9137], ["Cu", "2i", 0.4198, 0.3462, 0.5716], ["C", "2i", 0.0113, -0.0033, 0.6781], ["C", "2i", 0.117, 0.3458, 0.2148], ["C", "2i", 0.2999, 0.8137, 0.7388], ["C", "2i", 0.2989, 0.5199, 0.1511], ["Cl", "2i", 0.0681, 0.1701, 0.9185], ["Cl", "2i", 0.197, 0.3064, 0.5243], ["Cl", "2i", 0.3018, 0.4021, 0.8271], ["Cl", "2i", 0.3094, 0.6073, 0.474], ["Cl", "2i", 0.4119, 0.8817, 0.0067], ["Cl", "2i", 0.4436, 0.9146, 0.3548]], "relaxed_in": "r²SCAN+rVV10", "starting_structure": "a calculated one from the Materials Project"}, "ground_state": {"method": "r²SCAN+rVV10", "program": "dft", "energy_above_hull_meV_per_atom": 60, "band_gap_eV": 1.08, "magnetic_order": "ferrimagnetic", "kind_of_order_is_decided_in_this_method": false}, "notes_on_the_results": {"notes": ["The valence top is in the majority spin, and the conduction bottom in the other.", "The remaining notes are on the crystal's structure and ground state.", "The magnetic order is undecided, since the lowest states are too close to rank with confidence.", "The gap depends on the order: in r²SCAN+rVV10 and on the same k-points, another state, with opposed spins and no net moment, has a gap that is 0.07 eV wider."]}, "run_times": {"this_property": ["HSE06 single point with band energies (60 atoms, 12 k-points, bands at 7 k-points, spin-polarised): 1.7 min on 32 vCPUs (Intel Xeon)."]}}